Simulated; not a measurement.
{"formula": "AgCuZnF6", "space_group": "P-31c", "property": "phonon spectrum", "method": {"name": "harmonic phonons by finite displacements in r²SCAN", "program": "The DFT code for the forces and phonopy 4.13 for the interpolation, with our own scripts for the force constants and sums", "known_error": "In our tests of r²SCAN on magnetic insulators, mostly with a U, the highest optical frequency at Γ, without any longitudinal shift, was typically 1% from the measured one and at worst 35% (17 crystals), and the entropy, which lacks the spins' part, up to 22% too low (4)."}, "notes": ["The force constants are from frozen waves at 4 distinct wavevectors, on a superlattice that is at least 10 Å across.", "The LO–TO splitting is from Born charges and ε∞ found by perturbation theory with PBEsol+U, on the crystal as relaxed in PBEsol+U, with a U of 7 eV on Cu, so the longitudinal modes and the highest frequency are less sure than the rest.", "The optical frequencies at Γ are without the shift of the longitudinal modes.", "The sums over the modes are given whether or not the crystal survives to each temperature, and leave out anharmonicity, thermal expansion and the spins' part.", "An instability between the calculated wavevectors could be missed, as could a weak one to a uniform strain.", "The Debye temperature is that of a Debye spectrum with the same mean frequency, and can lie far from the usual one, which rests on the sound waves.", "The remaining notes are on the crystal's structure and ground state.", "r²SCAN can choose the wrong magnetic order, or give one to a crystal that really has none."], "caution": "Some of these results are doubtful; see the notes after them.", "structure": {"cell": {"a": 5.212, "c": 9.855}, "sites": [["Ag", "2b", 0, 0, 0], ["Cu", "2c", "1/3", "2/3", 0.25], ["Zn", "2d", "2/3", "1/3", 0.25], ["F", "12i", 0.0158, 0.3693, 0.1423]], "relaxed_in": "r²SCAN", "starting_structure": "a calculated one from the Alexandria database"}, "values": {"has_imaginary_modes": false, "highest_frequency_cm-1": 481, "optical_frequencies_at_gamma_cm-1": [48, 48, 83, 90, 90, 95, 119, 119, 122, 123, 134, 135, 135, 138, 138, 201, 201, 205, 206, 206, 212, 216, 219, 231, 231, 249, 249, 253, 253, 259, 259, 289, 289, 319, 322, 322, 326, 357, 357, 360, 360, 401, 403, 417, 419, 441, 441, 445, 459, 459, 459], "highest_longitudinal_frequency_at_gamma_cm-1": 481, "frequencies_at_zone_boundary_cm-1": {"A": [30, 30, 30, 30, 56, 56, 107, 107, 107, 107, 114, 114, 130, 130, 136, 136, 136, 136, 204, 204, 204, 204, 212, 212, 215, 215, 240, 240, 240, 240, 257, 257, 257, 257, 303, 303, 303, 303, 324, 324, 359, 359, 359, 359, 402, 402, 418, 418, 451, 451, 451, 451, 457, 457], "M": [39, 48, 60, 66, 80, 89, 90, 93, 95, 97, 104, 127, 138, 142, 143, 154, 158, 159, 161, 174, 186, 186, 196, 197, 203, 211, 231, 244, 245, 246, 264, 270, 277, 289, 296, 299, 312, 325, 327, 332, 361, 369, 369, 369, 386, 413, 413, 422, 425, 442, 450, 462, 467, 467], "L": [52, 52, 58, 58, 75, 75, 94, 94, 99, 99, 116, 116, 138, 138, 151, 151, 157, 157, 175, 175, 188, 188, 190, 190, 206, 206, 238, 238, 245, 245, 268, 268, 283, 283, 299, 299, 318, 318, 328, 328, 363, 363, 369, 369, 399, 399, 416, 416, 437, 437, 456, 456, 468, 468]}, "dispersion_cm-1": {"(ζ, 0, 0)": {"ζ = 0": [0, 0, 0, 48, 48, 83, 90, 90, 95, 119, 122, 123, 128, 134, 135, 135, 138, 138, 201, 205, 206, 206, 211, 212, 216, 219, 231, 231, 249, 252, 253, 253, 259, 261, 289, 289, 319, 322, 326, 326, 357, 357, 360, 401, 402, 403, 417, 419, 441, 441, 445, 459, 459, 476], "ζ = 1/4*": [25, 43, 47, 63, 71, 80, 92, 94, 96, 102, 116, 119, 125, 134, 138, 140, 148, 151, 186, 190, 195, 206, 206, 210, 212, 216, 231, 237, 240, 247, 262, 264, 267, 271, 300, 300, 312, 316, 323, 329, 358, 363, 363, 383, 395, 405, 417, 422, 436, 447, 452, 455, 459, 471], "ζ = 1/2": [39, 48, 60, 66, 80, 89, 90, 93, 95, 97, 104, 127, 138, 142, 143, 154, 158, 159, 161, 174, 186, 186, 196, 197, 203, 211, 231, 244, 245, 246, 264, 270, 277, 289, 296, 299, 312, 325, 327, 332, 361, 369, 369, 369, 386, 413, 413, 422, 425, 442, 450, 462, 467, 467]}, "(ζ, ζ, 0)": {"ζ = 0": [0, 0, 0, 48, 48, 83, 90, 90, 95, 119, 122, 123, 128, 134, 135, 135, 138, 138, 201, 205, 206, 206, 211, 212, 216, 219, 231, 231, 249, 252, 253, 253, 259, 261, 289, 289, 319, 322, 326, 326, 357, 357, 360, 401, 402, 403, 417, 419, 441, 441, 445, 459, 459, 476], "ζ = 1/3*": [62, 62, 70, 70, 80, 80, 89, 93, 93, 93, 100, 111, 127, 140, 142, 142, 157, 157, 173, 173, 194, 194, 198, 198, 205, 216, 226, 226, 237, 243, 280, 280, 281, 281, 305, 305, 306, 313, 332, 332, 362, 362, 372, 372, 398, 398, 413, 413, 435, 435, 461, 461, 466, 466], "ζ = 1/2": [39, 48, 60, 66, 80, 89, 90, 93, 95, 97, 104, 127, 138, 142, 143, 154, 158, 159, 161, 174, 186, 186, 196, 197, 203, 211, 231, 244, 245, 246, 264, 270, 277, 289, 296, 299, 312, 325, 327, 332, 361, 369, 369, 369, 386, 413, 413, 422, 425, 442, 450, 462, 467, 467]}, "(0, 0, ζ)": {"ζ = 0": [0, 0, 0, 48, 48, 83, 90, 90, 108, 119, 119, 122, 123, 134, 135, 135, 138, 138, 201, 201, 205, 206, 206, 212, 216, 224, 231, 231, 249, 249, 253, 253, 259, 259, 289, 289, 322, 322, 326, 338, 357, 357, 360, 360, 401, 403, 417, 419, 441, 441, 459, 459, 459, 481], "ζ = 1/4*": [16, 16, 27, 43, 43, 76, 96, 96, 111, 116, 116, 118, 127, 133, 135, 135, 138, 138, 202, 202, 206, 206, 206, 213, 216, 221, 234, 234, 247, 247, 255, 255, 258, 258, 292, 292, 315, 315, 323, 333, 358, 358, 360, 360, 402, 403, 417, 418, 444, 444, 457, 457, 457, 470], "ζ = 1/2": [30, 30, 30, 30, 56, 56, 107, 107, 107, 107, 114, 114, 130, 130, 136, 136, 136, 136, 204, 204, 204, 204, 212, 212, 215, 215, 240, 240, 240, 240, 257, 257, 257, 257, 303, 303, 303, 303, 324, 324, 359, 359, 359, 359, 402, 402, 418, 418, 451, 451, 451, 451, 457, 457]}}, "density_of_states": {"bin_width_cm-1": 25, "percent_of_modes": [0, 3, 5, 9, 6, 8, 4, 7, 7, 7, 5, 5, 7, 3, 7, 2, 6, 4, 7, 0]}, "mean_frequency_cm-1": 243, "mean_frequency_by_element_cm-1": {"Ag": 105, "Cu": 262, "Zn": 181, "F": 274}, "debye_temperature_of_the_mean_frequency_K": 467, "widest_gap_cm-1": 19, "branch_groups": [{"branches": 40, "range_cm-1": [0, 338], "kinetic_energy_percent": {"F": 62, "Ag": 15, "Zn": 14}}, {"branches": 14, "range_cm-1": [357, 481], "kinetic_energy_percent": {"F": 80, "Cu": 15}}], "zero_point_energy_meV_per_atom": 45.3, "vibrational_free_energy_meV_per_atom": {"50 K": 45, "100 K": 42, "200 K": 28, "298 K": 4, "600 K": -108, "1000 K": -316}, "vibrational_entropy_J_per_K_mol_atoms": {"50 K": 2.7, "100 K": 8.3, "200 K": 18.9, "298 K": 27.1, "600 K": 43.3, "1000 K": 55.7}, "isochoric_heat_capacity_J_per_K_mol_atoms": {"50 K": 5.0, "100 K": 11.5, "200 K": 18.9, "298 K": 21.8, "600 K": 24.1, "1000 K": 24.6}, "isochoric_specific_heat_at_298_K_J_per_g_K": 0.559, "mean_on_site_force_constant_N_per_m": {"Ag": 84, "Cu": 340, "Zn": 165, "F": 99}, "rms_displacement_along_one_axis_at_298_K_Å": null, "rms_displacement_along_one_axis_at_0_K_Å": null, "rms_displacement_by_axis_at_298_K_Å": null}, "ground_state": {"method": "r²SCAN", "program": "dft", "energy_above_hull_meV_per_atom": 17, "magnetic_order": "antiferromagnetic"}, "notes_on_the_results": {"notes": ["Those differ slightly, which adds to the error of any difference between the runs, and can by itself fail a check.", "No mode is imaginary at the wavevectors that were calculated. Between them the interpolation dips to 5i cm⁻¹ in a few modes, which is probably its own error.", "The zone's boundary is listed only where a wave doubles the cell. The softest mode there has 37% of its kinetic energy on F, 23% on Ag, 21% on Zn and 20% on Cu, and moves the atoms mostly perpendicular to c.", "The displacements are unsettled and may be far off, and the sums at 50 to 200 K are less sure than the rest, since they rest on the longest waves, which the interpolation makes too soft.", "The forces are those of its calculated antiferromagnetic order at 0 K.", "The dispersion's lines are in the reciprocal axes of the conventional cell, and run from Γ up to the wave that doubles the primitive cell. A point with * is interpolated, which is least sure for the lowest branches, and can make a real mode imaginary. At ζ = 0 the longitudinal modes have their shift for that direction. Here the interpolation may well make the lowest modes too soft.", "The remaining notes are on the crystal's structure and ground state.", "Without a U, the gap in r²SCAN of a compound with moments on an open d shell can be several times too narrow."]}, "run_times": {"this_property": ["r²SCAN single point, 48 runs (spin-polarised): from 34 s (18 atoms, 384 k-points) to 3.4 min (36 atoms, 192 k-points) on 16 vCPUs (AMD EPYC), summing to 2.0 h.", "PBEsol+U single point (18 atoms, 48 k-points, spin-polarised): 26 s on 4 vCPUs (AMD EPYC).", "PBEsol+U search for the lowest filling of the orbitals, 3 runs (18 atoms, 12 k-points, spin-polarised, light settings): 21 s to 3.1 min each on 4 vCPUs (AMD EPYC), summing to 3.9 min.", "PBEsol+U single point, 9 runs (18 atoms, spin-polarised): from 17 s (24 k-points, light settings) to 99 s (48 k-points) on 4 vCPUs (AMD EPYC), summing to 7.0 min.", "PBEsol+U single point, 2 runs (18 atoms, spin-polarised): 43 s (180 k-points) and 48 s (192 k-points) on 16 vCPUs (AMD EPYC).", "PBEsol+U relaxation, 3 runs (18 atoms, spin-polarised): from 30 s (108 k-points, 2 steps) to 2.1 min (196 k-points, 11 steps) on 16 vCPUs (AMD EPYC), summing to 3.2 min.", "PBEsol+U single point with band energies, 2 runs (18 atoms, 180 k-points, spin-polarised): 51 s (bands at 110 k-points) and 76 s (bands at 288 k-points) on 16 vCPUs (AMD EPYC).", "PBEsol+U DFPT permittivity and Born charges with their ground state (18 atoms, 180 k-points, further k-points of its own for the field's response, spin-polarised): 5.6 min on 16 vCPUs (AMD EPYC).", "phonopy, phonon spectrum and thermal properties from given force constants (18 atoms): 4 s on 4 vCPUs (AMD EPYC).", "phonopy, phonon density of states from given force constants (18 atoms): 3 s on 4 vCPUs (AMD EPYC).", "phonopy, phonon dispersion from given force constants (18 atoms): 2 s on 4 vCPUs (AMD EPYC).", "Together these used 36 vCPU-hours."]}}